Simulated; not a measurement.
{"formula": "Sr2ZrO4", "space_group": "Pbam", "property": "elastic stiffness", "method": {"name": "r²SCAN, from the stresses under strains of about 1% with the atoms relaxed, at 0 K", "program": "dft", "known_error": "In our tests of r²SCAN on semiconductors and insulators without moments, the bulk modulus was typically 6% from the measured one (167 crystals), and the shear modulus 4%, mostly too high (57)."}, "notes": ["The constants are the independent ones, in Voigt's notation, with x along a and y in the plane of a and b.", "The first three moduli are a polycrystal's, as Hill's means of Reuss's and Voigt's bounds, and they give the sound speeds and the Debye temperature. The hydrostatic bulk modulus is a single crystal's, in the limit of zero pressure. The minimum conductivity is Cahill's estimate of what vibrations alone would carry in the same solid fully disordered, at high temperature, and isn't the crystal's.", "An elastically stable crystal can still have unstable vibrations.", "The remaining notes are on the crystal's structure and ground state.", "The gap in r²SCAN is typically 20 to 30% too narrow, by our tests."], "caution": "The crystal's structure or ground state is in some doubt; see the notes after the results.", "values": {"bulk_modulus_GPa": 120, "shear_modulus_GPa": 61.8, "young_modulus_GPa": 158, "poisson_ratio": 0.28, "elastically_stable": true, "elastic_constants_GPa": {"C11": 218, "C12": 91.1, "C13": 57.6, "C22": 162, "C23": 79.3, "C33": 249, "C44": 74.7, "C55": 44.5, "C66": 68.7}, "density_g_per_cm3": 5.23, "hydrostatic_bulk_modulus_GPa": 119, "bulk_modulus_bounds_GPa": [119, 121], "shear_modulus_bounds_GPa": [59.2, 64.3], "universal_anisotropy_index": 0.44, "bulk_over_shear_modulus": 1.94, "young_moduli_along_x_y_z_GPa": [166, 111, 210], "linear_compressibilities_along_x_y_z_per_TPa": [2.46, 3.67, 2.28], "longitudinal_sound_speed_km_per_s": 6.22, "transverse_sound_speed_km_per_s": 3.44, "mean_sound_speed_km_per_s": 3.83, "debye_temperature_K": 462, "minimum_lattice_thermal_conductivity_W_per_m_K": 1.2}, "structure": {"cell": {"a": 6.052, "b": 10.252, "c": 3.381}, "sites": [["Sr", "4g", 0.0669, 0.3204, 0], ["Zr", "2b", 0, 0, 0.5], ["O", "4g", 0.2146, 0.0458, 0], ["O", "4h", 0.1322, 0.8139, 0.5]], "relaxed_in": "r²SCAN", "starting_structure": "a calculated one from the Open Quantum Materials Database"}, "ground_state": {"method": "r²SCAN", "program": "dft", "energy_above_hull_meV_per_atom": 30, "magnetic_order": "none"}, "notes_on_the_results": {"notes": ["The remaining notes are on the crystal's structure and ground state.", "Another structure of this formula, one built by analogy in space group P4_2/ncm, lies 15 meV per atom below the crystal."]}, "run_times": {"this_property": ["r²SCAN relaxation in a fixed cell for the elastic constants, 7 runs (14 atoms, 135 k-points): from 8 s (1 step) to 20 s (4 steps) on 16 vCPUs (AMD EPYC), summing to 95 s."]}}